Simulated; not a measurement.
{"what": "The least recoil energy that knocks NH₂ off a surface, as in sputtering and in the ion step of plasma atomic layer etching", "surface": "aminated monoclinic HfO₂(001), with 3.8 bridging NH₂ and 3.8 bridging OH per nm²", "kick": "It's given to the group NH₂, led by its N, along the outward normal. All its atoms get the same velocity, whereas a real collision usually hits one. Of a recoil of the N alone, only 87% would be the motion of the group as a whole, so its threshold could be quite different.", "series": "Other records change the material, its ending, the modifier, its coverage, the kicked atoms or the angle.", "method": "Born–Oppenheimer molecular dynamics in plane-wave PAW DFT, with r²SCAN in VASP, a cutoff of 400 eV and no dipole correction. It has Γ alone, Gaussian smearing of 0.08 eV, whose free energy it follows, and the PAW files H, Hf_pv, N and O.", "search": "The kicked atoms are given one common velocity, and the rest start still, at 0 K. Velocity Verlet moves them on VASP's forces, with no thermostat and a time step that keeps each move under about 0.1 Å. As bonds stretch, the electrons are solved again from spin-polarised starts, and a lower state is taken. A trial near the threshold then goes back to about where that state became the lower. The energy that it still gains is added to the outward motion of the kicked atoms and their ligands. A trial ends once the leading atom has turned back, or has come clear, with whatever it carries, by 2.5 Å more than the covalent radii's sum and at least 4 Å, or by 0.8 Å less once it's over the whole slab and pulled by under 0.2 eV/Å. One that does neither in 1.6 ps or 700 steps, or that nears the slab's next image, counts as not leaving. One that is clear counts as leaving if it has energy to spare. That is its kinetic energy along the normal, less the binding that remains and the numerical drift of the total energy, of which a hot molecule, or one with atoms that weren't kicked, is charged only its rise's share. The binding comes from the slab and the fragment calculated apart, each neutral and as it stands. Kicks are tried until one that takes it off and one that doesn't lie within 6%. That assumes that a stronger kick never does less, which can fail where the atom runs into others or can take them with it. Where that seemed likely, a weaker kick was tried too.", "limits": "This is one site and one direction, and counts only the first flight. What leaves is taken to be neutral, and the electrons stay in their lowest state that was found. Their total spin is free to change, which a real flight may be too quick for, and would then cost more. There are no vibrations, which would spread the threshold, and no spin–orbit coupling, which would lower it for a heavy open-shell atom. It isn't the ion energy at which sputtering begins, since an ion passes on only part of its energy, and that has to be turned outwards.", "check_against_measurements": "Three thresholds in r²SCAN were checked against electron-beam damage. A threshold's largest part is the energy to free an atom, which was checked by 24 elements' cohesive energies, without zero-point or spin–orbit terms. In r²SCAN those are a mean of 0.36 eV (6%) off, and the differences between elements 0.51 eV (25%), of which 94% have the right sign. The three thresholds meet the marks that were set beforehand, and those differences miss theirs, of 20%. Neither check has a surface of this sort, so it's unchecked.", "slab": "Hf₃₂H₂₄N₈O₆₄, over 106 Å². The slab was cut from the bulk crystal, with 4 trilayers, of which the lowest is held. NH₃ was split on it, at places that were sought with the learned potential PET-MAD and ranked in r²SCAN+rVV10. Its back has the same ending, which is held too. A search found a rearranged form of the unmodified surface that r²SCAN+rVV10 puts 0.52 eV a cell lower, which wasn't used. Its lattice is r²SCAN+rVV10's, from our DFT code. Its free atoms were relaxed in r²SCAN in VASP, to a largest force of 0.04 eV/Å.", "threshold_in_r²SCAN": {"eV": 5.79, "between_eV": [5.553, 5.858], "found": "where the spare energy vanishes, by interpolation", "the_N_leaves_just_above_it_as": "NH₂", "ratio_to_the_frozen_removal_energy": 1.16}, "the_kicked_atoms": {"about": "In r²SCAN, before the kick. Bonds are judged by distance, up to 1.25 times the covalent radii's sum, but none is counted between a compound's cations, and only one for an H on a non-metal. Bader's charges scatter by about 0.1 e between like atoms.", "kicked_mass_Da": 16.0, "depth_of_the_N_under_the_highest_atom_Å": 0.82, "bonds_to_the_rest_Å": {"N–Hf": [2.2, 2.31]}, "bonds_within_the_group_Å": {"N–H": [1.02, 1.02]}, "Bader_charges_e": {"the_kicked_N": -1.41, "the_whole_group": -0.58, "mean_of_the_atoms_that_hold_it": {"Hf": 2.58}}, "the_slab's_gap_on_these_k_points_eV": 4.31}, "frozen_removal_energy": {"about": "The energy to take the kicked atoms far away with every atom frozen, theirs and the slab's, as single points on the r²SCAN structure. The slab and the free atoms are each neutral, and each the lowest that a few starting spins led to. The other methods start from r²SCAN's electronic states, and only rVV10 has long-range dispersion. Nothing relaxes, so it's more than a desorption energy.", "eV": {"r²SCAN": 5.01, "r²SCAN+rVV10": 5.16, "PBEsol": 5.32, "RPBE": 4.4, "HSE06": 4.97}, "the_methods": "agree that it costs energy", "spread_eV": 0.93, "spread_%_of_r²SCAN's": 18.5, "moments_in_r²SCAN_μB": {"free NH₂": 1, "the slab that is left": 1.0}}, "trials_in_r²SCAN": [{"kick_eV": 5.553, "outcome": "NH₂ comes clear, but would fall back", "after_fs": 107, "steps_calculated": 75, "highest_rise_of_the_group's_centre_Å": 3.3, "kinetic_energy_along_the_normal_eV": 0.1, "binding_that_remains_eV": 0.25, "spare_eV": -0.26, "gained_by_changes_of_spin_state_eV": 0.03, "drift_of_the_total_energy_%_of_the_kick": 1.9}, {"kick_eV": 5.858, "outcome": "NH₂ leaves", "after_fs": 75, "steps_calculated": 56, "highest_rise_of_the_group's_centre_Å": 3.14, "kinetic_energy_along_the_normal_eV": 0.47, "binding_that_remains_eV": 0.31, "spare_eV": 0.07, "gained_by_changes_of_spin_state_eV": 0.03, "drift_of_the_total_energy_%_of_the_kick": 1.6}, {"kick_eV": 6.304, "outcome": "NH₂ leaves", "after_fs": 60, "steps_calculated": 45, "highest_rise_of_the_group's_centre_Å": 3.03, "kinetic_energy_along_the_normal_eV": 0.88, "binding_that_remains_eV": 0.26, "spare_eV": 0.54, "gained_by_changes_of_spin_state_eV": 0.04, "drift_of_the_total_energy_%_of_the_kick": 1.4}, {"kick_eV": 7.311, "outcome": "NH₂ leaves", "after_fs": 52, "steps_calculated": 42, "highest_rise_of_the_group's_centre_Å": 3.24, "kinetic_energy_along_the_normal_eV": 1.79, "binding_that_remains_eV": 0.24, "spare_eV": 1.45, "gained_by_changes_of_spin_state_eV": 0.07, "drift_of_the_total_energy_%_of_the_kick": 1.2}], "the_slowest_flight_that_left": {"about": "In r²SCAN, after the kick of 5.858 eV. The rise, the kinetic energy and the pull are along the normal, for the centre of mass of the kicked atoms with any ligands that hung on them, less any that have broken away. Their moment is that within the PAW spheres, which hold only part of it.", "columns": ["fs", "rise_Å", "kinetic_energy_eV", "the_cell's_potential_energy_eV", "pull_back_eV_per_Å", "moment_μB"], "rows": [[6.54, 0.53, 4.83, 1.04, 3.08, 0.0], [13.57, 1.02, 3.28, 2.48, 3.02, 0.0], [22.39, 1.51, 1.98, 3.6, 2.25, 0.0], [34.17, 2.0, 1.09, 4.3, 1.41, 0.0], [50.67, 2.52, 0.65, 4.67, 0.5, 0.44], [70.17, 3.03, 0.49, 4.99, 0.21, 0.49]], "hardest_pull_eV_per_Å": 3.23, "at_a_rise_of_Å": 0.78, "as_NH₂_comes_clear": {"angle_from_the_normal_deg": 30, "kinetic_energy_of_its_sideways_motion_eV": 0.15, "kinetic_energy_of_its_rotation_and_vibration_eV": 0.04, "kinetic_energy_of_the_slab_eV": 0.25, "largest_move_of_an_atom_of_the_slab_Å": 0.31}}, "tests_of_the_method": {"The frozen removal energy in r²SCAN on a shifted 2×2 mesh": {"eV": 5.01, "difference_eV": 0.0, "difference_%": 0.1}, "The whole search in PBEsol, on the slab relaxed in it at the same lattice": {"eV": 6.01, "difference_eV": 0.22, "difference_%": 3.7, "between_eV": [5.937, 6.264]}, "The whole search in RPBE, on the slab relaxed in it at the same lattice": {"eV": 5.11, "difference_eV": -0.68, "difference_%": -11.7, "between_eV": [4.942, 5.214]}}, "structure": {"about": "In Å, with atoms counted from 0.", "cell": [[10.179, 0.0, 0.0], [0.0, 10.368, 0.0], [0.0, 0.0, 26.4]], "symbols": ["H", "H", "H", "H", "H", "H", "H", "H", "N", "N", "N", "N", "O", "O", "O", "O", "H", "H", "H", "H", "O", "O", "O", "O", "Hf", "Hf", "Hf", "Hf", "Hf", "Hf", "Hf", "Hf", "O", "O", "O", "O", "O", "O", "O", "O", "O", "O", "O", "O", "O", "O", "O", "O", "Hf", "Hf", "Hf", "Hf", "Hf", "Hf", "Hf", "Hf", "O", "O", "O", "O", "O", "O", "O", "O", "O", "O", "O", "O", "O", "O", "O", "O", "Hf", "Hf", "Hf", "Hf", "Hf", "Hf", "Hf", "Hf", "O", "O", "O", "O", "O", "O", "O", "O", "O", "O", "O", "O", "O", "O", "O", "O", "Hf", "Hf", "Hf", "Hf", "Hf", "Hf", "Hf", "Hf", "O", "O", "O", "O", "H", "H", "H", "H", "O", "O", "O", "O", "N", "N", "N", "N", "H", "H", "H", "H", "H", "H", "H", "H"], "positions": [[9.374, 1.047, 2.0], [4.287, 6.232, 2.0], [9.374, 6.232, 2.001], [4.284, 1.05, 2.001], [3.101, 7.232, 2.486], [8.188, 2.046, 2.488], [8.187, 7.23, 2.488], [3.098, 2.048, 2.49], [3.769, 6.544, 2.813], [8.857, 1.359, 2.814], [8.856, 6.543, 2.814], [3.767, 1.36, 2.815], [9.518, 9.146, 3.258], [4.428, 9.146, 3.258], [4.429, 3.962, 3.258], [9.518, 3.962, 3.258], [0.519, 5.203, 3.366], [5.608, 0.019, 3.366], [0.518, 0.019, 3.366], [5.607, 5.203, 3.37], [1.146, 5.924, 3.638], [1.145, 0.739, 3.639], [6.234, 0.739, 3.64], [6.234, 5.924, 3.642], [2.993, 4.974, 4.156], [8.082, 4.974, 4.157], [8.082, 10.158, 4.157], [2.992, 10.158, 4.157], [10.161, 2.412, 4.382], [5.071, 7.597, 4.382], [5.071, 2.412, 4.382], [10.16, 7.596, 4.382], [1.775, 3.385, 4.637], [1.775, 8.568, 4.637], [6.864, 8.569, 4.637], [6.864, 3.384, 4.637], [3.574, 6.424, 5.47], [8.664, 1.239, 5.47], [8.663, 6.423, 5.471], [3.574, 1.24, 5.471], [4.029, 9.087, 5.778], [4.03, 3.903, 5.778], [9.119, 9.086, 5.778], [9.119, 3.902, 5.778], [5.872, 1.689, 6.323], [0.783, 1.689, 6.323], [0.782, 6.873, 6.323], [5.871, 6.874, 6.324], [7.55, 2.776, 6.654], [2.46, 7.96, 6.653], [2.46, 2.776, 6.653], [7.55, 7.96, 6.654], [4.7, 5.41, 7.111], [9.79, 0.226, 7.111], [4.7, 0.226, 7.111], [9.79, 5.409, 7.111], [6.406, 4.295, 7.373], [1.316, 4.295, 7.373], [6.406, 9.479, 7.373], [1.316, 9.479, 7.373], [3.133, 6.518, 8.038], [8.222, 1.334, 8.038], [8.222, 6.518, 8.038], [3.133, 1.334, 8.038], [8.711, 9.026, 8.338], [3.621, 3.842, 8.338], [8.711, 3.842, 8.338], [3.621, 9.026, 8.338], [0.345, 0.876, 9.008], [5.434, 0.875, 9.008], [0.345, 6.059, 9.008], [5.434, 6.059, 9.008], [2.055, 4.948, 9.264], [2.055, 10.132, 9.264], [7.144, 10.132, 9.264], [7.144, 4.948, 9.264], [4.292, 2.403, 9.72], [9.382, 7.587, 9.72], [9.382, 2.403, 9.72], [4.292, 7.587, 9.72], [5.982, 3.47, 10.034], [0.892, 3.471, 10.034], [5.982, 8.655, 10.034], [0.892, 8.655, 10.034], [2.721, 6.457, 10.6], [2.721, 1.273, 10.6], [7.81, 6.457, 10.6], [7.81, 1.273, 10.6], [8.275, 9.121, 10.903], [3.185, 3.936, 10.903], [3.185, 9.121, 10.903], [8.275, 3.936, 10.903], [4.97, 6.996, 11.744], [4.97, 1.812, 11.745], [10.059, 1.812, 11.744], [10.059, 6.996, 11.744], [6.767, 2.763, 11.979], [6.766, 7.947, 11.979], [1.677, 2.763, 11.979], [1.677, 7.947, 11.979], [8.841, 0.216, 12.217], [3.752, 0.216, 12.217], [3.752, 5.4, 12.217], [8.841, 5.4, 12.217], [5.612, 4.451, 12.68], [5.612, 9.635, 12.68], [0.523, 9.635, 12.68], [0.523, 4.451, 12.68], [6.236, 5.171, 12.98], [1.146, 10.355, 12.979], [1.147, 5.171, 12.979], [6.236, 10.355, 12.979], [2.319, 6.416, 13.121], [7.409, 1.232, 13.121], [7.409, 6.416, 13.121], [2.319, 1.232, 13.121], [8.07, 9.016, 13.551], [2.981, 3.831, 13.551], [2.981, 9.015, 13.55], [8.071, 3.832, 13.551], [8.736, 8.319, 13.876], [3.648, 3.134, 13.876], [3.647, 8.318, 13.875], [8.737, 3.134, 13.876], [2.461, 4.137, 14.371], [7.55, 9.321, 14.37], [7.55, 4.137, 14.371], [2.461, 9.32, 14.37]], "held_atoms": [0, 1, 2, 3, 4, 5, 6, 7, 8, 9, 10, 11, 12, 13, 14, 15, 16, 17, 18, 19, 20, 21, 22, 23, 24, 25, 26, 27, 28, 29, 30, 31, 32, 33, 34, 35, 36, 37, 38, 39], "kicked_atoms": [116, 120, 125], "direction_of_the_kick": [0, 0, 1], "moves_of_over_0.2_Å_by_the_end_of_the_trial_at_5.858_eV": {"O 88": [0.03, -0.04, 0.22], "H 109": [-0.04, -0.1, 0.19], "H 111": [0.03, -0.15, 0.27], "O 114": [0.15, 0.2, 0.09], "N 116": [0.21, 0.7, 3.28], "H 120": [-0.82, 0.7, 2.29], "H 125": [0.44, 1.28, 2.02]}}, "run_times": ["r²SCAN relaxation in VASP (128 atoms): 601 s on 32 vCPUs (AMD EPYC).", "single point in VASP (r²SCAN), 8 runs (125 to 128 atoms): 87 to 838 s each on 32 vCPUs (AMD EPYC, Intel Xeon).", "single points of a free atom or molecule in VASP, in several spin states (r²SCAN), 5 runs (3 atoms): 30 to 70 s each on 16 vCPUs (AMD EPYC, Intel Xeon).", "a leg of a r²SCAN trajectory in VASP, 5 runs (128 atoms): 3,315 to 4,581 s each on 32 vCPUs (AMD EPYC, Intel Xeon).", "PBEsol relaxation in VASP (128 atoms): 289 s on 32 vCPUs (Intel Xeon).", "a leg of a PBEsol trajectory in VASP, 2 runs (128 atoms): 2,305 to 2,358 s each on 32 vCPUs (AMD EPYC, Intel Xeon).", "single point in VASP (PBEsol), 2 runs (125 atoms): 194 to 361 s each on 32 vCPUs (AMD EPYC, Intel Xeon).", "single points of a free atom or molecule in VASP, in several spin states (PBEsol), 2 runs (3 atoms): 22 to 31 s each on 16 vCPUs (AMD EPYC).", "RPBE relaxation in VASP (128 atoms): 626 s on 32 vCPUs (AMD EPYC).", "a leg of a RPBE trajectory in VASP, 3 runs (128 atoms): 1,985 to 3,637 s each on 32 vCPUs (AMD EPYC, Intel Xeon).", "single point in VASP (RPBE), 3 runs (125 atoms): 302 to 725 s each on 32 vCPUs (AMD EPYC, Intel Xeon).", "single points of a free atom or molecule in VASP, in several spin states (RPBE), 3 runs (3 atoms): 21 to 22 s each on 16 vCPUs (AMD EPYC, Intel Xeon).", "single points in VASP (r²SCAN, r²SCAN+rVV10, PBEsol, RPBE), 2 runs (125 to 128 atoms): 183 to 473 s each on 32 vCPUs (AMD EPYC).", "single points of a free atom or molecule in VASP, in several spin states (r²SCAN, r²SCAN+rVV10, PBEsol, RPBE) (3 atoms): 70 s on 16 vCPUs (AMD EPYC).", "r²SCAN single point in VASP, with Bader's charges by critic2 (128 atoms): 119 s on 32 vCPUs (AMD EPYC).", "single points in VASP (r²SCAN, HSE06), 2 runs (125 to 128 atoms): 846 to 1,802 s each on 32 vCPUs (AMD EPYC).", "single points of a free atom or molecule in VASP, in several spin states (r²SCAN, HSE06) (3 atoms): 48 s on 16 vCPUs (AMD EPYC)."]}